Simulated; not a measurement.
{"formula": "Zr2SeS3", "space_group": "C2/m", "property": "point defect", "of": {"defect": "Ni on Zr's site", "site": ["Zr", "4i", 0.2457, 0, 0.1206]}, "method": {"name": "r²SCAN+rVV10 supercell at one k-point, searched from several starting structures in PBEsol, corrected for its size, and set against HSE06's band edges", "program": "VASP 6.6.1, with our DFT code for the band edges and the permittivity, and pydefect 0.10.1 for the correction", "known_error": "Twenty-nine levels of Ti to Cu, nearly all in tetrahedral semiconductors, were 0.2 eV from measured ones on average, but both in gaps of over 3.5 eV were 0.8 too high; formation energies were 0.5 eV off for Schottky and Frenkel pairs, nearly all in halides, and a like calculation of neutral oxygen vacancies was 0.8 eV off."}, "notes": ["Charges from 0 to −4 were calculated, in a supercell of 48 atoms whose images lie 9.8 Å apart. There, at one mean-value k-point, away from Γ, VASP relaxed 28 defect structures with PBEsol, and then, with r²SCAN+rVV10, the best at each charge that the defect held. A relaxation stops, often at its first step in the second functional, once it is predicted to gain under 4 meV more in the first or 8 meV in the second, and that gain is counted. One that runs out of steps may have up to 50 meV left. The size correction (after Kumagai and Oba) uses a static permittivity of 5 to 46 by axis. Of two sites it is on the one that is lowest at a charge of −2, by 0.19 eV in PBEsol. Its other charges were started only there, and on another site its levels may differ.", "Only the nearest neighbours are listed, so longer bonds may be left out."], "caution": "Some of these results are doubtful; see the notes after them.", "values": {"host_band_gap_eV": 1.34, "stable_charges": [0, -1, -2], "further_charges_may_be_stable": true, "transition_levels": [{"charges": "0/-1", "above_valence_band_eV": 0.64, "below_conduction_band_eV": 0.7}, {"charges": "-1/-2", "above_valence_band_eV": 0.96, "below_conduction_band_eV": 0.38}], "formation_energy_with_fermi_level_at_valence_band_top_eV": {"0": 1.81, "-1": 2.45, "-2": 3.41, "-3": 5.35}, "formation_energy_with_fermi_level_in_mid_gap_eV": 1.78, "growth_for_these_energies": {"favours_the_defect": "most", "chemical_potentials_from_elements_at_0_K_eV": {"Ni": -0.52, "Zr": -4.17}, "in_equilibrium_with": ["the phases into which the crystal would decompose, in its place", "solid ZrS₂ from the Materials Project", "solid ZrSe₂ from the Materials Project", "solid Ni₃Se₄ from the Materials Project", "solid ZrSe₂S from OQMD"]}, "unpaired_electrons": {"0": 0, "-1": 1, "-2": 2}, "capture_of_a_carrier": {"charge_before": 0, "captures": "electron", "zero_phonon_line_eV": 0.7, "relaxation_energy_eV": 0.5, "mean_phonon_energy_meV": 27, "huang_rhys_factor": 18.3, "classical_barrier_to_nonradiative_capture_eV": 0.02, "emission_peak_if_radiative_eV": null, "emission_width_at_300_K_eV": null}}, "structure": {"cell": {"a": 16.075, "b": 3.707, "c": 12.832, "beta": 130.54}, "sites": [["Zr", "4i", 0.2457, 0, 0.1206], ["Zr", "4i", 0.2528, 0, 0.626], ["Se", "4i", 0.1209, 0, 0.6865], ["S", "4i", 0.1314, 0, 0.1949], ["S", "4i", 0.3677, 0, 0.0549], ["S", "4i", 0.3662, 0, 0.5518]], "relaxed_in": "r²SCAN+rVV10", "starting_structure": "a calculated one from the Alexandria database"}, "ground_state": {"method": "r²SCAN+rVV10", "program": "our DFT code", "energy_above_hull_meV_per_atom": 10, "magnetic_order": "none"}, "notes_on_the_results": {"notes": ["Aligned by the mean electrostatic potential, HSE06's valence-band top lies 0.24 eV below r²SCAN+rVV10's, and its conduction-band bottom 0.18 eV above r²SCAN+rVV10's, whose gap is 0.92 eV with the supercell's settings. Unless it is said below, a deep level stays put while those edges move, so its depth changes by that edge's shift.", "At a charge of −2, with two unpaired electrons and 76% of the atoms' spin on one Ni, it has 4 S at 2.49 to 2.58 Å and 2 Se at 2.62 Å, where Zr had 4 S at 2.55 to 2.59 Å and 2 Se at 2.69 Å. At a charge of −1, with one unpaired electron and 75% of the atoms' spin on one Ni, it has 4 S at 2.36 to 2.53 Å and 2 Se at 2.46 Å, where Zr had 4 S at 2.55 to 2.59 Å and 2 Se at 2.69 Å. At a charge of 0, it has 4 S at 2.30 to 2.39 Å and 2 Se at 2.44 Å, where Zr had 4 S at 2.55 to 2.59 Å and 2 Se at 2.69 Å.", "These energies put the crystal 10 meV per atom above its competing phases of other formulas, which is within the functional's error, so it is taken as level with them, which narrows the chemical potentials' range or fixes them.", "At a charge of 0 the defect can capture an electron from the conduction-band bottom, which frees 0.70 eV. The atoms then move, by 3.2 amu^½ Å in mass-weighted distance, and give 0.50 eV to phonons, so the emission peaks at 0.20 eV. Of that relaxation, 0.14 eV is the correction for the cell's size, mostly for the ions' polarisation beyond it. The motion and its forces are only those within the cell. By the forces that set off that motion, the phonons' mean energy is 27 meV, and so the Huang–Rhys factor is 18. That makes the band 0.28 eV wide at half its height in the cold, and 0.40 eV at 300 K. The two states' parabolas cross 0.02 eV up, which is the classical barrier to capture without light. Any error in HSE06's gap passes into these energies. Stiff modes rule the phonons' mean energy, so the Huang–Rhys factor is a lower bound. This isn't the light of a transition within Ni's own d or f shells, which wasn't calculated. By these energies so much of what the capture frees goes to phonons that it would hardly give light, so its peak and width are only for information. In our tests in GaN, this method's emission peaks were 0.15 to 0.9 eV too low.", "Where Ni has a partly filled d or f shell, its levels are less sure, since r²SCAN misplaces such a shell. No run was made at a positive charge, since the search stops where PBEsol shows no level of the defect's own for more holes, so such a state isn't ruled out.", "With the Fermi level at the valence-band top, the formation energy is 7.27 eV at a charge of −4. By these runs that charge is never stable, and in a larger cell the defect may not keep it.", "The remaining notes are on the crystal's structure and ground state.", "At its size, the gap in r²SCAN+rVV10 is typically 20 to 40% too narrow, by our tests, and can be under half the real one."]}, "run_times": {"this_property": ["Our DFT code, r²SCAN single point, 2 runs (12 atoms): 14 s (36 k-points) and 24 s (135 k-points) on 4 vCPUs (AMD EPYC).", "Our DFT code, r²SCAN single point with band energies, 2 runs (12 atoms, 80 k-points): 9 s (bands at 69 k-points) and 15 s (bands at 157 k-points) on 16 vCPUs (AMD EPYC).", "Our DFT code, HSE06 single point with band energies (12 atoms, 60 k-points, bands at 4 k-points): 2.8 min on 16 vCPUs (AMD EPYC).", "Our DFT code, r²SCAN single point with band energies (12 atoms, 81 k-points, bands at 4 k-points): 12 s on 4 vCPUs (AMD EPYC).", "Our DFT code, r²SCAN DFPT Γ-point phonons, permittivity and Born charges with their ground state (12 atoms, 80 k-points, 320-point k-mesh for the density and further k-points of its own for the field's response): 2.5 min on 16 vCPUs (AMD EPYC).", "pydefect, finite-size charge corrections, 31 runs: 2 to 4 s each on 4 vCPUs (AMD EPYC), summing to 84 s.", "Its runs, timed or not, include those on the perfect crystal, and any on an element, but not those behind its hull of competing phases."]}}